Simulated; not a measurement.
{"formula": "InN", "space_group": "F-43m", "property": "point defect", "of": {"defect": "Zr on In's site"}, "method": {"name": "HSE06 supercell at one k-point, with the atoms held where r²SCAN left them after a search in PBEsol, and corrected for its size", "program": "VASP 6.6.1, with our DFT code for the band gap and the permittivities, and pydefect 0.10.1 for the correction", "known_error": "Twenty donors' levels were 0.13 eV from measured ones on average, but the eight deeper than 0.1 eV were 0.3 off and the worst 1.2; those tests had no host whose gap r²SCAN closes."}, "notes": ["A shallow level's depth isn't the hybrid's own, since the model takes its mass and permittivity from the study in r²SCAN."], "caution": "Some of these results are doubtful; see the notes after them.", "values": {"host_band_gap_eV": 0.47, "stable_charges": [1, 0], "further_charges_may_be_stable": true, "transition_levels": [{"charges": "+1/0", "above_valence_band_eV": 0.47, "below_conduction_band_eV": 0.0, "kind": "shallow donor"}]}, "structure": {"cell": {"a": 4.999}, "sites": [["In", "4a", 0, 0, 0], ["N", "4c", 0.25, 0.25, 0.25]], "relaxed_in": "r²SCAN", "starting_structure": "a calculated one from the Open Quantum Materials Database"}, "ground_state": {"method": "r²SCAN", "program": "our DFT code", "energy_above_hull_meV_per_atom": 13, "magnetic_order": "none"}, "notes_on_the_results": {"notes": ["Charges from +1 to −1 were calculated, in a supercell of 54 atoms whose images lie 10.6 Å apart. There, at one mean-value k-point, away from Γ, VASP relaxed nine defect structures with PBEsol, and then, with r²SCAN, the best at each charge that the defect held. A relaxation stops, often at its first step in the second functional, once it is predicted to gain under 4 meV more in the first or 8 meV in the second, and that gain is counted. One that runs out of steps may have up to 50 meV left. The size correction (after Kumagai and Oba) uses a static permittivity of 12.7, from our DFT code's perturbation theory with r²SCAN. That functional gives this crystal next to no gap, so the permittivity is a rough one, from a coarse k-mesh that avoids the points of high symmetry, and with the response to a field in HSE06.", "VASP then ran HSE06 on two of the defect's structures and on the perfect cell, with the atoms held. Those are the states that were stable in r²SCAN or might become so, with any other spin that lay lowest in PBEsol but that neither of the two could hold, and the hybrid hasn't tested any other charge. The valence-band top is the perfect cell's highest level, moved by r²SCAN's step from its k-point to the true top, and the gap of 0.5 eV is HSE06's by our DFT code.", "As the Fermi level rises through the gap, the defect's charge goes from +1 to 0. (+1/0) is shallow: no deeper state of its electron was found, and a hydrogen-like model with a calculated band mass of 0.065 free-electron masses binds it by under 0.01 eV. No negative state was found to be stable in the gap.", "Counting from the valence-band top, the study from r²SCAN's energies, in the same gap, has (+1/0) shallow, under 0.01 eV from the conduction-band bottom by a hydrogen-like model.", "At a charge of +1, it has 4 N at 2.10 Å, where In had 4 N at 2.16 Å.", "In HSE06 some of the charge is in a band at a charge of 0, so that state is left out.", "Where Zr has a partly filled d or f shell, its levels are less sure, since its structures and spins come from semilocal functionals, and a hybrid too can misplace such a shell. At a charge of −1 the extra electrons spread widely from each of the search's usual starting structures that settled in PBEsol, whose conduction band lies too low. So three distorted starting structures were relaxed again at a k-point where that band lies 0.83 eV higher. None gave a settled structure with those electrons localised in the gap. A DX centre isn't ruled out.", "These further numbers aren't settled. A state at a charge of 0 isn't counted, since some of the charge is in a band. If it is counted, then by HSE06's own states, at +1 and 0, (+1/0) lies 1.45 eV inside the conduction band. The energy of so spread an electron depends on the cell. At its one k-point, the perfect crystal's lowest empty level lies 1.77 eV above the conduction-band bottom, and the electron gains up to 0.16 eV by exchange with itself.", "With so narrow a gap in r²SCAN the bands are far from parabolic, so the band mass is rough, and so is a shallow level's depth. Only the nearest neighbours are listed, so longer bonds may be left out.", "In r²SCAN the crystal's bands meet or nearly do, so its step to the valence-band top is rough.", "The remaining notes are on the crystal's structure and ground state.", "The crystal lies 13 meV per atom above another structure of this formula, a measured one (COD 1010169) in space group P6_3mc.", "The ground state's bands, in r²SCAN, touch or overlap only slightly, and that functional can close a real gap."]}, "run_times": {"this_property": ["Our DFT code, r²SCAN single point, 2 runs (2 atoms): 3 s (7×7×7 k-mesh) and 6 s (19×19×19 k-mesh) on 4 vCPUs (AMD EPYC).", "Our DFT code, HSE06 single point (2 atoms, 8×8×8 k-mesh): 4 s on 16 vCPUs (AMD EPYC).", "Our DFT code, HSE06 single point with band energies (2 atoms, 8×8×8 k-mesh, bands at 2 k-points): 9 s on 16 vCPUs (AMD EPYC).", "Our DFT code, r²SCAN single point with band energies (2 atoms, 8×8×8 k-mesh, bands at 4 k-points): 4 s on 4 vCPUs (AMD EPYC).", "Our DFT code, r²SCAN DFPT permittivity and Born charges with their ground state, stopped by an error (2 atoms, 6×6×6 k-mesh): 2 s on 16 vCPUs (AMD EPYC).", "Our DFT code, HSE06 DFPT permittivity and Born charges with their ground state (2 atoms, 6×6×6 k-mesh): 2.7 min on 16 vCPUs (Intel Xeon).", "Our DFT code, r²SCAN DFPT Γ-point phonons with their ground state (2 atoms, 6×6×6 k-mesh): 13 s on 4 vCPUs (AMD EPYC).", "pydefect, finite-size charge corrections, 9 runs: 2 s each on 4 vCPUs (AMD EPYC), summing to 18 s.", "Its runs, timed or not, include those on the perfect crystal, and the semilocal search for the defect's structures."]}}